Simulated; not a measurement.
{"formula": "CaScPuO6", "space_group": "P-31c", "property": "electric field gradients and quadrupole couplings", "method": {"name": "r²SCAN+U (U = 1 eV on Pu)", "program": "dft", "known_error": "In our tests on 74 crystals, none a known magnet or with a U, 83 quadrupole couplings lay typically 10% from the measured ones, but small ones can be far off, and in four salts with nearly degenerate d orbitals Fe's Mössbauer splittings were mostly 1.6 to 3 times too large."}, "notes": ["The gradients are for atoms at rest. Vzz is the tensor's principal value of largest size. A coupling is the size of eQVzz/h, for the isotope's tabulated quadrupole moment Q (Stone, IAEA, INDC(NDS)-0833, 2021).", "Spin–orbit coupling is left out, which can move the gradients at and beside Pu. In our tests it moved some heavy elements' by next to nothing, and Bi's in Bi₂Se₃ by over half.", "The gradients are those of the magnetic state, whose order, uneven filling of the orbitals or slight distortion can give a site a gradient or an asymmetry that the structure's symmetry forbids. Where it makes a site's atoms differ, the largest is given. An NQR line leaves out the hyperfine field of that order, which would split it.", "The remaining notes are on the crystal's structure and ground state.", "With spin–orbit coupling a gap in r²SCAN+U is usually too narrow, so it needn't be nearer the real one than the gap without.", "r²SCAN+U can choose the wrong magnetic order, or give one to a crystal that really has none."], "caution": "The crystal's structure or ground state is in some doubt; see the notes after the results.", "values": {"sites": {"Ca": {"Vzz_1e21_V_per_m2": 0.2, "asymmetry": 0.0, "isotope": "43Ca", "quadrupole_coupling_size_MHz": 0.202, "highest_NQR_line_MHz": 0.043}, "Sc": {"Vzz_1e21_V_per_m2": 2.35, "asymmetry": 0.0, "Vzz_axis": "along c", "isotope": "45Sc", "quadrupole_coupling_size_MHz": 12.5, "highest_NQR_line_MHz": 2.67}, "Pu": {"Vzz_1e21_V_per_m2": null}, "O": {"Vzz_1e21_V_per_m2": 4.91, "asymmetry": 0.22, "isotope": "17O", "quadrupole_coupling_size_MHz": 3.04, "highest_NQR_line_MHz": 0.903}}}, "structure": {"cell": {"a": 5.476, "c": 9.693}, "sites": [["Ca", "2b", 0, 0, 0], ["Sc", "2c", "1/3", "2/3", 0.25], ["Pu", "2d", "2/3", "1/3", 0.25], ["O", "12i", 0.0152, 0.3688, 0.64]], "relaxed_in": "r²SCAN+U (U = 1 eV on Pu)", "starting_structure": "a calculated one from the Alexandria database"}, "ground_state": {"method": "r²SCAN+U", "program": "dft", "energy_above_hull_meV_per_atom": 84, "magnetic_order": "ferromagnetic", "kind_of_order_is_decided_in_this_method": false}, "notes_on_the_results": {"notes": ["In 10²¹ V/m², Vzz comes out as +24.5 (asymmetry 0.00) at Pu. That isn't given as a value, since the f shell may be partly filled, and this calculation can't be relied on for which of its orbitals are filled.", "The remaining notes are on the crystal's structure and ground state.", "The ground state's moments on plutonium are the spins alone, without the orbital moments that spin–orbit coupling brings. The real moments on plutonium, and their order, may be quite different, or they may vanish.", "The magnetic order is undecided, since the lowest states are too close to rank with confidence.", "The gap depends on the order: in r²SCAN+U and on the same k-points, another state, with opposed spins and no net moment, has a gap that is 0.09 eV wider.", "The electrons with a U may settle in several states, and this is the lowest that a search found in this cell."]}, "run_times": {"this_property": ["r²SCAN+U single point with electric field gradients (18 atoms, 196 k-points, spin-polarised): 21 s on 16 vCPUs (Intel Xeon)."]}}